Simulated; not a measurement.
{"property": "XPS core-level shifts at a defect", "host": "SiGe, ordered as zinc blende (the real alloy is random)", "formula": "SiGe", "space_group": "F-43m", "defect": "Sn on a site of Ge", "symbol": "Sn_Ge(0)", "charge": 0, "series": ["Core-level shifts of the host's atoms around a guest on a site of Ge in SiGe, ordered as zinc blende (the real alloy is random)"], "method": "Every value is calculated by DFT, and not measured, in the plane-wave PAW program VASP 6.6.1. The cell has 216 sites, on a lattice from r²SCAN in our DFT code, with one mean-value k-point, a cutoff of 410 eV, a finer grid for the density than usual and the PAW files Ge_GW, Si_GW and Sn_d. The Ge that gets a hole has Ge_d_GW instead, whose d shell is in the valence, both with the hole and without, but not in the relaxation or the table of atoms. The start is the lowest state of this charge in an earlier search of many sites, shapes and spins, in r²SCAN and HSE06. Its relaxation is in the meta-GGA r²SCAN, as a closed shell. That state's bonds, charges and core levels are used to choose at most three atoms, within 5.5 Å of the defect. On that structure, r²SCAN, the screened hybrid HSE06 and the GGA PBEsol give each one's binding energy as the difference of two total energies (ΔSCF), without and with a whole core hole. Its electron leaves the cell, the valence electrons relax, and the atoms and the other core electrons are held. The hole has no spin, and there is no spin–orbit coupling. Such an energy holds a constant of the PAW file, so only its shift is given, from a reference in the same supercell. Our own code aligns each cell with the perfect one by its far atoms' core levels, and takes out the potential of a charged defect's images, as Kumagai and Oba's point charges (Phys. Rev. B 89, 195205) in the crystal's calculated static permittivity. Bader charges are from critic2, with the smooth valence density summed in the whole density's basins, so they can differ from all-electron ones. The warm-ups start from neutral atoms' density, which in a charged cell draws a harmless warning from VASP's mixer (BRMIX).", "definitions": "A positive shift is to a higher binding energy. It's that between two peaks of one sample, with one Fermi level, in the limit of few defects. A defect that moves the Fermi level also moves all the peaks together, which isn't counted. A charged defect's own potential is counted, with no screening by free carriers or by a nearby defect of the other sign. The initial-state part is from the Kohn–Sham core level in the ground state, and the screening part is the rest, which is negative where the electrons screen the hole better than at the reference. The final state is the one that an SCF with a closed shell reached, and there are no satellites, widths or intensities. Few atoms lie beside a dilute defect, so a shift doesn't show that its peak could be seen. A small v is a vacancy.", "lab_check": "This method missed its lab check, whose mark was a mean miss of 25%. On 36 shifts of a host's atom with one or two known bonds changed, r²SCAN's mean miss was 0.63 eV, or 56% of the measured shifts' mean size (59% in HSE06 and 52% in PBEsol). Of the 34 that were measured at 0.3 eV or more, it gave 33 the right sign and 1 almost no shift, but it gave the smaller shift of Si–H in silicon the wrong sign. All are lines of O, C, Si, Ge or As, so no metal's line was checked, and none was measured at a lone defect in a bulk crystal. They are of the same bond at a surface, at an interface or in a film, where its strain, screening and charge differ. Our shift was too large in 13 of the 14 where our defect was charged (mostly O–H), and too small in 15 of the 22 where it was neutral. On 6 shifts between two forms of a guest, mostly in heavily doped or implanted samples, r²SCAN's mean miss was 2.55 eV (89%), with every sign right. Most of that miss is from two shifts in SiO₂ between forms of opposite charge, which it made about 2.5 times too large.", "known_error": "In our tests in r²SCAN, a cell about twice as large moved 35 shifts at 16 charged defects by a mean 0.02 eV (1.5% of their mean size) and at most 0.08, and 12 shifts at 6 neutral ones by a mean 0.04 eV (6%) and at most 0.15, at a deep defect in silicon. A cutoff of 600 eV with harder PAW files for the light elements moved 20 shifts by a mean 0.01 eV (0.7%). Like atoms' core levels in the perfect cells differ by up to 0.04 eV, and mostly by under 0.01, so a shift of under 0.1 eV means little. Searching 61 defects again, with three times the random moves, found a lower state at 7 of their 183 stable charges (4%).", "notes": ["In the search for starts, the same atoms had a lower state as another defect, so this one is metastable.", "Sn's own line isn't given, as this defect is the reference for Sn's other forms in this crystal.", "With one k-point, atoms that should be alike beside a deep defect in silicon can differ in their places and shifts, and the most shifted of them is the one given. This host's narrow gap probably gives it the same error.", "In our tests on a few gas molecules, the frozen core of this PAW file for Si made Si 2p shifts about 10% larger than all-electron ΔSCF's in PySCF with bonds to F or Cl, and about 20% with bonds to O."], "lines": [{"line": "Si 2p", "atom": "Si2", "which": "the Si whose bonds the defect changes most, or one of several such, which is on or near a site of its own, 2.5 Å from the nearest part of the defect", "neighbours_in_r²SCAN": "3 Ge at 2.39 Å and 1 Sn at 2.54 Å", "against": "the line of Si in the perfect crystal", "shift_eV": {"r²SCAN": -0.17, "HSE06": -0.17, "PBEsol": -0.15}, "agreement_between_methods": "The three methods agree on the sign. They span 0.02 eV, or 12% of their mean size.", "parts_in_r²SCAN_eV": {"initial_state": -0.16, "screening": -0.01}, "alignment_and_images_included_in_r²SCAN_eV": 0.04, "reference_sites_in_r²SCAN": [{"neighbours": "4 Ge at 2.40 Å", "Bader_charge_e": 0.35}]}, {"line": "Ge 2p", "atom": "Ge12", "which": "of the Ge at and around the defect, the one with the largest initial-state shift, which is on or near a site of its own, 4.0 Å from the nearest part of the defect", "neighbours_in_r²SCAN": "4 Si at 2.39 to 2.40 Å", "against": "the line of Ge in the perfect crystal", "shift_eV": {"r²SCAN": 0.0, "HSE06": 0.0, "PBEsol": 0.0}, "agreement_between_methods": "The three methods agree that it's within 0.1 eV of zero. They span 0.00 eV.", "parts_in_r²SCAN_eV": {"initial_state": 0.0, "screening": 0.0}, "alignment_and_images_included_in_r²SCAN_eV": 0.04, "reference_sites_in_r²SCAN": [{"neighbours": "4 Si at 2.40 Å", "Bader_charge_e": -0.35}]}], "structure_in_r²SCAN": {"shape": "One Sn lies on a 4-fold site of Ge, with 4 Si at 2.54 Å.", "largest_force_eV_per_Å": 0.02, "triplet_above_the_closed_shell_at_this_structure_and_k_point_eV": 1.1, "nearest_and_most_shifted_atoms": {"columns": "atom, x, y and z (Å from the defect's middle), and initial-state shift (eV; Ge 2p and Si 2p) from its own site in the perfect crystal, or for one of the defect's own atoms from its reference. The initial-state shifts of Ge are rough here, with the d shell frozen, which has moved them by up to 0.6 eV, or more than their size", "rows": ["Sn1 0.000 0.000 0.000 –", "Si2 1.465 -1.465 -1.465 -0.16", "Si3 -1.465 -1.465 1.465 -0.16", "Si4 1.465 1.465 1.465 -0.16", "Si5 -1.466 1.466 -1.466 -0.15", "Ge6 -2.800 2.800 -0.001 -0.01", "Ge7 -0.001 2.800 -2.800 -0.01", "Ge8 -2.800 0.001 -2.800 -0.01", "Ge9 0.000 -2.800 2.800 -0.01", "Ge10 -2.800 -2.801 0.002 -0.01", "Ge11 -2.800 -0.002 2.801 -0.01", "Ge12 2.801 -2.800 0.000 -0.01", "Ge13 2.801 -0.002 -2.800 -0.01", "Ge14 2.801 0.001 2.801 -0.01", "Ge15 0.003 2.800 2.801 -0.01", "Ge16 0.002 -2.801 -2.800 -0.01", "Si17 -1.386 1.386 4.162 +0.02", "Si18 1.386 -1.385 4.163 +0.02", "Si19 4.163 -1.386 1.386 +0.02", "Si20 1.386 -4.162 1.386 +0.02"]}, "primitive_cell_Å": ["2.7734 -2.7734 0.0000", "-2.7734 0.0000 -2.7734", "2.7734 2.7734 0.0000"], "supercell_matrix": [[3, 6, 3], [3, 0, 3], [3, 0, -3]], "nearest_image_Å": 16.6}, "run_times": ["r²SCAN relaxation in VASP, with core levels and a triplet's single point (216 atoms): 1,341 s on 16 vCPUs (AMD EPYC).", "r²SCAN relaxation of the perfect cell in VASP, with core levels (216 atoms): 697 s on 16 vCPUs (AMD EPYC).", "r²SCAN single point in VASP, and its Bader charges in critic2, 2 runs (216 atoms): 657 to 859 s each on 16 vCPUs (AMD EPYC).", "r²SCAN single points without a core hole and with each, in VASP, from a semilocal warm-up, 4 runs (216 atoms): 925 to 1,561 s each on 16 vCPUs (AMD EPYC, Intel Xeon).", "HSE06 single point without a core hole, in VASP, from a semilocal warm-up, 4 runs (216 atoms): 1,631 to 1,942 s each on 16 vCPUs (AMD EPYC, Intel Xeon).", "HSE06 single point with a core hole, in VASP, from a semilocal warm-up, 4 runs (216 atoms): 1,538 to 2,209 s each on 16 vCPUs (AMD EPYC, Intel Xeon).", "PBEsol single points without a core hole and with each, in VASP, from a semilocal warm-up, 4 runs (216 atoms): 280 to 603 s each on 16 vCPUs (AMD EPYC, Intel Xeon).", "PBEsol single point without a core hole, in VASP, from a semilocal warm-up (216 atoms): 227 s on 16 vCPUs (Intel Xeon)."]}